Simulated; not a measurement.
{"property": "binding energies and charge levels of a defect pair", "host": "crystalline InGaZnO₄, with Ga and Zn ordered in rows", "formula": "InGaZnO4", "space_group": "P2/m", "defect": "Mg on a site of Zn next to W on a site of In", "symbol": "Mg_Zn–W_In", "method": "The defects' values and the gaps are calculated by DFT, and not measured. The main ones are the hybrid HSE06's, with PBE0's and r²SCAN's beside them where those were obtained. The program is the DFT code, a plane-wave PAW code, at 420 eV, with one mean-value k-point in each supercell. In every functional the cell is held at r²SCAN's lattice, and the host's sites and the distances between them are r²SCAN's. At each charge r²SCAN relaxed many starts in the small cell (sites, bonds made or broken, spins and random moves), and the best of those in the main cell. HSE06 then relaxed the best few at the charges that might be stable, with further starts where a carrier might settle on one atom. PBE0, whose gap is wider, relaxed HSE06's lowest states again. Charged cells have Kumagai and Oba's correction (Phys. Rev. B 89, 195205), by our own code, with the static permittivity. Band edges are the perfect crystal's in the same functional, a hybrid's from a coarse mesh plus r²SCAN's change to a fine one, and they aren't shifted to the measured gap. As a check of the size, r²SCAN's lowest structures were relaxed again in the large cell. There is no spin–orbit coupling, dispersion term or vibrational energy. Each run's spin is collinear and fixed. Open shells with no net spin were tried only on dangling bonds in a covalent crystal, or where some moments had turned over by themselves. Holes on separate anions were mostly tried only with parallel spins, so their net spin is undecided.", "known_error": "Against 60 measured levels of pairs, most of them in Si and none a deep one in an oxide, this method's HSE06 missed by 0.09 eV on average and by at most 0.42, so close levels or spins may be in the wrong order, and 14 of the 60 came out metastable or at or beyond a band's edge. Against 18 measured binding energies HSE06 missed by 0.21 eV on average and by at most 0.74, nearly always binding too strongly. Other functionals' values weren't checked against measurements. Levels in wide-gap oxides and nitrides are probably less sure, since they move with the share of exact exchange. The large cell moved about 95% of r²SCAN's levels and bindings by 0.09 eV or less, though it tends to move a layered host's further. Searching 61 defects again, with three times the random moves, found a lower state in HSE06 for 5 of them, by 0.2 to 0.5 eV, and at 7 of 183 stable charges.", "definitions": "The two parts are nearest neighbours of their kinds of site, and an interstitial lies beside its partner or on an atom beside it. A binding energy is the separate parts' energy less the pair's, so it's positive where they attract. At a fixed charge the parts share it in the cheapest way that their counted states allow, which may leave a hole (h⁺) or an electron (e⁻) to the crystal. At a given Fermi level each has its own stable charge, and electrons come and go at that level. A neutral defect is the lowest of its neutral state and its charged ones with their carriers given to the crystal, at the band's edge or self-trapped. Each charge has the lowest sites, shape and spin that were found for it, so a level may join states on unlike sites. Levels are thermodynamic. Stable charges, structures and unlabelled values are HSE06's. A level at or just beyond an edge is of a localised state, and may lie inside the real gap, above all where HSE06's is too narrow. Another functional's values are for the same charges, from its own valence band, and may lie outside its own gap. They're left out where no such state was obtained in it, or its lowest isn't counted. A state isn't counted if a carrier has over 30% of its weight spread on the far half of the atoms, so shallow, hydrogen-like levels are missing, and such a donor or acceptor shows as charged across the gap. Nor is one in which the host breaks down at an extreme charge, by joining its anions with more holes than the parts bring or by further atoms leaving their sites, though most that have a milder charge's shape do count, as do most pairs with v_O at +2. Such states weren't searched in full. A state's energy is its cell's less the perfect cell's, with its electrons exchanged at the valence band's top and no reservoir for its atoms. Its nearest atoms are in Å from its middle. An atom's moment is the spin in its share of the cell, which can be a neighbour's dangling bond's. A small v is a vacancy.", "notes_with_values_in_HSE06_unless_they_name_another_method": ["Some of these results are doubtful; see the notes after them."], "band_gap_eV": {"HSE06": 2.98, "PBE0": 3.68, "r2SCAN": 1.78}, "binding_energies": {"at_fixed_charge": [{"reaction": "Mg_Zn(0) + W_In(+3) → Mg_Zn–W_In(+3)", "binding_eV": {"HSE06": 0.03, "PBE0": 0.04, "r2SCAN": 0.03, "r2SCAN_in_the_large_cell": 0.02}}, {"reaction": "Mg_Zn(0) + W_In(+2) → Mg_Zn–W_In(+2)", "binding_eV": {"HSE06": 0.02, "PBE0": 0.02, "r2SCAN": 0.01, "r2SCAN_in_the_large_cell": 0.02}}, {"reaction": "Mg_Zn(0) + W_In(+1) → Mg_Zn–W_In(+1)", "binding_eV": {"HSE06": 0.01, "PBE0": 0.01, "r2SCAN": 0.01, "r2SCAN_in_the_large_cell": 0.01}}], "by_fermi_level_in_HSE06": [{"fermi_level": "the valence band's top", "reaction": "Mg_Zn(0) + W_In(+3) → Mg_Zn–W_In(+3)", "binding_eV": {"HSE06": 0.03}}, {"fermi_level": "mid-gap", "reaction": "Mg_Zn(0) + W_In(+3) → Mg_Zn–W_In(+3)", "binding_eV": {"HSE06": 0.03}}, {"fermi_level": "the conduction band's bottom", "reaction": "Mg_Zn(0) + W_In(+1) → Mg_Zn–W_In(+1)", "binding_eV": {"HSE06": 0.01}}], "between_neutral_defects_in_HSE06": {"binding_eV": {"HSE06": 0.01}, "with_their_carriers_in_the_crystal": ["Mg_Zn–W_In(+1)", "W_In(+1)"]}}, "stable_charges_in_HSE06": [3, 2, 1], "charge_transition_levels": [{"transition": "(+3/+2)", "above_valence_band_eV": {"HSE06": 2.05, "PBE0": 2.43, "r2SCAN": 1.24, "r2SCAN_in_the_large_cell": 1.14}, "below_conduction_band_in_HSE06_eV": 0.93}, {"transition": "(+2/+1)", "above_valence_band_eV": {"HSE06": 2.61, "PBE0": 2.99, "r2SCAN": 1.79, "r2SCAN_in_the_large_cell": 1.8}, "below_conduction_band_in_HSE06_eV": 0.38}], "parts_alone": {"Mg_Zn": {"stable_charges_in_HSE06": [0], "charge_transition_levels": []}, "W_In": {"stable_charges_in_HSE06": [3, 2, 1], "charge_transition_levels": [{"transition": "(+3/+2)", "above_valence_band_eV": {"HSE06": 2.03, "PBE0": 2.41, "r2SCAN": 1.22, "r2SCAN_in_the_large_cell": 1.14}, "below_conduction_band_in_HSE06_eV": 0.95}, {"transition": "(+2/+1)", "above_valence_band_eV": {"HSE06": 2.59, "PBE0": 2.97, "r2SCAN": 1.79, "r2SCAN_in_the_large_cell": 1.79}, "below_conduction_band_in_HSE06_eV": 0.39}]}}, "states": [{"method": "HSE06", "charge": 3, "stable_for_fermi_levels_eV": [0.0, 2.05], "net_spin_μB": 0, "structure": "One W lies on a 6-fold site of In, with 6 O at 1.84 to 2.06 Å. One Mg lies on a 5-fold site of Zn, with 5 O at 1.95 to 2.13 Å. Those two atoms are 3.66 Å apart. Of the host's other atoms, these have drawn together: In–O from 3.38 to 2.38 Å.", "energy_eV": {"HSE06": -3398.358}, "of_which_Kumagai_Oba_correction_eV": 1.091, "nearest_atoms": ["W 0.81 0.49 1.56", "Mg -0.81 -0.49 -1.56", "O -0.41 1.32 2.66", "O -0.49 -0.31 0.51", "O 0.98 -1.09 2.59", "O -0.89 -2.43 -1.80", "O -2.55 0.37 -1.27", "O 0.88 0.50 -1.81", "O 0.89 2.14 0.46", "O 2.36 1.33 2.51", "O 2.33 -0.34 0.46", "O -0.97 -0.51 -3.68"], "next_state_found": {"method": "HSE06", "higher_by_eV": {"HSE06": 0.09}, "net_spin_μB": 0, "structure": "One Mg lies on a 5-fold site of Zn, with 5 O at 1.94 to 2.13 Å. One W lies on a 6-fold site of In, with 6 O at 1.83 to 2.08 Å. Those two atoms are 3.68 Å apart. Of the host's other atoms, these have drawn together: In–O from 3.38 to 2.42 Å."}}, {"method": "HSE06", "charge": 2, "stable_for_fermi_levels_eV": [2.05, 2.61], "net_spin_μB": 1, "structure": "One Mg lies on a 5-fold site of Zn, with 5 O at 1.95 to 2.18 Å. One W lies on a 6-fold site of In, with 6 O at 1.92 to 2.04 Å. Those two atoms are 3.60 Å apart. Its largest moments, in μB, are 0.75 on W.", "energy_eV": {"HSE06": -3396.309}, "of_which_Kumagai_Oba_correction_eV": 0.539, "nearest_atoms": ["Mg -0.81 0.46 1.54", "W 0.81 -0.46 -1.54", "O -0.62 0.33 -0.54", "O 2.26 -1.27 -2.51", "O -0.76 2.40 1.75", "O 0.88 -0.46 1.86", "O -2.53 -0.50 1.63", "O 0.85 1.29 -2.51", "O 0.77 -2.23 -0.58", "O -0.68 -1.34 -2.62", "O 2.31 0.42 -0.47", "O -0.76 0.53 3.71"], "next_state_found": {"method": "HSE06", "higher_by_eV": {"HSE06": 0.03}, "net_spin_μB": 1, "structure": "One W lies on a 6-fold site of In, with 6 O at 1.92 to 2.04 Å. One Mg lies on a 5-fold site of Zn, with 5 O at 1.95 to 2.18 Å. Those two atoms are 3.63 Å apart. Its largest moments, in μB, are 0.76 on W."}}, {"method": "HSE06", "charge": 1, "stable_for_fermi_levels_eV": [2.61, 2.98], "net_spin_μB": 2, "structure": "One Mg lies on a 5-fold site of Zn, with 5 O at 1.96 to 2.21 Å. One W lies on a 6-fold site of In, with 6 O at 2.02 to 2.13 Å. Those two atoms are 3.57 Å apart. Its largest moments, in μB, are 1.51 on W.", "energy_eV": {"HSE06": -3393.703}, "of_which_Kumagai_Oba_correction_eV": 0.146, "nearest_atoms": ["Mg -0.82 0.46 1.52", "W 0.82 -0.46 -1.52", "O -0.76 2.40 1.79", "O 0.89 -0.44 1.85", "O -2.54 -0.51 1.68", "O 0.88 1.31 -2.49", "O -0.74 0.36 -0.52", "O 0.76 -2.25 -0.57", "O 2.39 -1.30 -2.49", "O 2.41 0.45 -0.45", "O -0.76 -1.38 -2.61", "O -0.75 0.52 3.73"], "next_state_found": {"method": "HSE06", "higher_by_eV": {"HSE06": 0.12}, "net_spin_μB": 2, "structure": "One Mg lies on a 5-fold site of Zn, with 5 O at 1.97 to 2.16 Å. One W lies 0.38 Å from a 6-fold site of In, with 7 O at 2.07 to 2.25 Å. Those two atoms are 3.27 Å apart. Its largest moments, in μB, are 1.52 on W."}}], "search": {"charges_tried": [-1, 0, 1, 2, 3, 4], "r2SCAN_relaxations_in_the_small_cell": 321, "r2SCAN_relaxations_in_the_main_cell": 27, "HSE06_relaxations": 11}, "host_crystal": {"lattice": "relaxed in r²SCAN", "primitive_cell_Å": ["6.6339 0.0247 0.0277", "-1.6478 2.8541 0.0000", "1.6985 0.9806 8.6079"], "atoms_Å": ["Ga 1.6543 2.8578 0.0470", "In 1.6927 2.8800 5.5759", "Ga 0.0327 1.9216 2.4968", "O 1.6350 2.8467 2.2002", "O 0.0520 1.9327 0.3436", "O 6.6606 1.9428 4.4664", "O 5.0066 0.9878 6.7130", "Zn 1.6929 0.9774 8.5639", "In 5.0097 2.8923 5.5897", "Zn 3.3403 1.9285 2.5878", "O 5.0529 2.9173 2.3209", "O 3.2680 1.8868 0.2505", "O 3.3670 1.9440 4.5695", "O 1.6662 0.9620 6.5822"], "static_permittivity_in_r2SCAN_xx_yy_zz": [9.2, 9.1, 17.2], "supercells": {"small": {"atoms": 84, "nearest_image_Å": 9.9}, "main": {"atoms": 168, "nearest_image_Å": 13.2, "matrix": [[-2, -3, 1], [0, 3, -1], [-1, -3, -1]], "k_point": [0.147, 0.187, -0.292]}, "large": {"atoms": 336, "nearest_image_Å": 17.3}}}, "notes_on_the_results": {"notes_with_values_in_HSE06_unless_they_name_another_method": ["Mg_Zn–W_In(+3) fits a point charge poorly, so its correction may be off by 0.2 eV, by a rough estimate.", "W_In(+3) fits a point charge poorly, so its correction may be off by 0.2 eV, by a rough estimate."]}, "run_times": ["search of many r²SCAN relaxations, four at a time, in the small cell, 10 runs (84 atoms): 867 to 4,199 s each on 16 vCPUs (AMD EPYC).", "r²SCAN relaxation, in the main cell, 30 runs: 86 to 459 s each on 8 vCPUs (AMD EPYC, Intel Xeon).", "HSE06 band edges, in the primitive cell (14 atoms): 20 s on 32 vCPUs (AMD EPYC).", "r²SCAN band edges, in the primitive cell, 2 runs (14 atoms): 8 to 75 s each on 32 vCPUs (AMD EPYC).", "HSE06 relaxation, in the main cell, 12 runs: 7 to 18 s each on one H100.", "r²SCAN relaxation, in the large cell: 64 s on 32 vCPUs (AMD EPYC).", "r²SCAN relaxation, in the large cell, 3 runs: 8 to 12 s each on one H100.", "PBE0 relaxation, in the main cell, 4 runs: 7 to 19 s each on one H100.", "PBE0 band edges, in the primitive cell (14 atoms): 19 s on 32 vCPUs (AMD EPYC)."]}